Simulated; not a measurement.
{"formula": "CaTa4O11", "space_group": "P6_322", "property": "relaxed structure and ground state", "method": {"name": "optB88-vdW", "program": "VASP 6.6.1", "in_general": "The crystal is relaxed with density functional theory in VASP, a plane-wave PAW code, using optB88-vdW, a nonlocal van der Waals functional, with spin. DFT starts from a learned potential's guess (PET-MAD or PET-OMat) where that lies near the starting structure, and from the starting structure too where the guess goes far. A few collinear magnetic orders are tried wherever a moment survives, and the relaxation keeps the starting symmetry unless such an order lowers it. All this is at 0 K, for perfectly ordered crystals, without zero-point energy, spin–orbit coupling or a Hubbard U. VASP gives the energies, forces and stresses, and our own optimiser moves the atoms and the cell, with the stress corrected for the finite cutoff."}, "structure": {"cell": {"a": 6.252, "c": 12.353}, "sites": [["Ca", "2c", "1/3", "2/3", 0.25], ["Ta", "2d", "1/3", "2/3", 0.75], ["Ta", "6g", 0.6412, 0, 0], ["O", "4f", "1/3", "2/3", 0.0343], ["O", "6g", 0.2465, 0, 0], ["O", "12i", 0.0539, 0.4318, 0.6562]], "relaxed_in": "optB88-vdW", "starting_structure": "a measured one from the Crystallography Open Database", "before_relaxation": {"space_group": "P6_322", "cell": {"a": 6.217, "c": 12.271}, "sites": [["Ca", "2c", "1/3", "2/3", 0.25], ["Ta", "2d", "1/3", "2/3", 0.75], ["Ta", "6g", 0.6411, 0, 0], ["O", "4f", "1/3", "2/3", 0.038], ["O", "6g", 0.25, 0, 0], ["O", "12i", 0.059, 0.43, 0.656]]}}, "values": {"volume_Å3_per_atom": 13.07, "density_g_per_cm3": 7.47, "formation_energy_eV_per_atom": -3.216, "band_gap_eV": 3.61, "least_direct_gap_eV": 3.67, "magnetic_order": "none"}, "measured": ["Measured at an unlisted temperature: a = 6.217 Å and c = 12.271 Å (Isobe et al., Acta Crystallographica B 31, 908, 1975; COD 2106525). The relaxed volume is 1.8% larger. In the measured cell, the relaxed fractional coordinates put every atom within 0.05 Å of its measured place."], "notes_on_the_results": {"notes": ["Relaxed CaTa₄O₁₁: space group P6_322, 32 atoms in the primitive cell, 13.07 Å³ per atom, 7.47 g/cm³", "Neighbours: Ca has 8 O (6 at 2.47 and 2 at 2.67 Å). Ta1 has 6 O at 2.00 Å [TaO₆ octahedron, angles 81 to 101°]. Ta2 has 7 O (6 at 1.97 to 2.05 and 1 at 2.47 Å) [TaO₇ pentagonal bipyramid]. O1 has 3 Ta at 2.05 Å and 1 Ca at 2.67 Å. O2 has 3 Ta (2 at 1.99 and 1 at 2.47 Å, the nearest two 156° apart). O3 has 2 Ta at 1.97 and 2.00 Å (136° apart) and 1 Ca at 2.47 Å. The shortest Ta–Ta distance is 3.48 Å and Ca–Ta 3.61 Å.", "Formation energy: −3.216 eV per atom, from fcc Ca (space group Fm-3m), bcc Ta (space group Im-3m) and O₂ molecules.", "Magnetism: no moments survive from a start with parallel spins.", "Band gap (optB88-vdW): 3.61 eV, indirect, from A to a point near k = (0.32, 0.32, 0.2). The least direct gap is 3.67 eV, at a point near k = (0, 0, 0.25). Here k is in the reciprocal axes of the conventional cell."]}, "run_times": {"this_calculation": ["The learned potential PET-MAD, first guess at the structure, which DFT may not use (32 atoms): 18 s on 4 vCPUs (AMD EPYC).", "VASP, optB88-vdW single point, 2 runs (32 atoms): 2.0 min (18 k-points, spin-polarised, light settings) and 3.2 min (75 k-points) on 32 vCPUs.", "The learned potential PET-OMat, finite-difference Hessian to precondition DFT's relaxation (32 atoms): 9 s on 4 vCPUs (Intel Xeon).", "VASP, optB88-vdW relaxation (32 atoms, 18 k-points, 3 steps): 5.6 min on 32 vCPUs (AMD EPYC).", "VASP, optB88-vdW single point with band energies (32 atoms, 32 k-points, bands at 75 k-points): 8.8 min on 32 vCPUs (AMD EPYC).", "Together these used 11 vCPU-hours."]}}